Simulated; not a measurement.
{"formula": "BaPr2Sc2O7", "space_group": "P4_2/mnm", "property": "point defect", "of": {"defect": "O vacancy", "site": ["O", "8j", 0.3087, 0.3087, 0.2918]}, "method": {"name": "r²SCAN supercell at one k-point, searched from several starting structures in PBEsol, corrected for its size, and set against HSE06's band edges", "program": "VASP 6.6.1, with our DFT code for the band edges and the permittivity, and pydefect 0.10.1 for the correction", "known_error": "Seven anion vacancies' levels were 0.6 eV from measured ones on average; formation energies were 0.5 eV off for Schottky and Frenkel pairs, nearly all in halides, and a like calculation of neutral oxygen vacancies was 0.8 eV off."}, "notes": ["Aligned by the mean electrostatic potential, HSE06's valence-band top lies 0.71 eV below r²SCAN's, and its conduction-band bottom 0.33 eV above r²SCAN's, whose gap is 4.13 eV with the supercell's settings. The 4f electrons of Pr are held in the core, so any band edge, level or trapping that they would bring is left out. Unless it is said below, a deep level stays put while those edges move, so its depth changes by that edge's shift.", "The competing phases have Pr only as trivalent, so a real phase with another valence could raise the defect's least cost.", "The remaining notes are on the crystal's structure and ground state.", "Pr is calculated as trivalent, with its 4f electrons held in the core, so their moment and levels are left out. Its PAW file is pslibrary's, regenerated with an added f projector that was set by agreement with VASP.", "Pr's filled 4f level can really lie above the anions' bands, and narrow the gap greatly.", "The gap in r²SCAN is usually too narrow, unless a real 4f level lies inside it."], "caution": "Some of these results are doubtful; see the notes after them.", "structure": {"cell": {"a": 5.812, "c": 20.51}, "sites": [["Ba", "4f", 0.2408, 0.2408, 0], ["Pr", "8j", 0.2278, 0.2278, 0.1836], ["Sc", "8j", 0.2436, 0.2436, 0.3996], ["O", "4e", 0, 0, 0.0939], ["O", "4e", 0, 0, 0.3736], ["O", "4g", 0.283, 0.717, 0], ["O", "8h", 0, 0.5, 0.1116], ["O", "8j", 0.3087, 0.3087, 0.2918]], "relaxed_in": "r²SCAN", "starting_structure": "a calculated one from the Materials Project"}, "values": {"host_band_gap_eV": 5.18, "stable_charges": [2, 1, 0], "further_charges_may_be_stable": true, "transition_levels": [{"charges": "+2/+1", "above_valence_band_eV": 3.06, "below_conduction_band_eV": 2.12}, {"charges": "+1/0", "above_valence_band_eV": 3.97, "below_conduction_band_eV": 1.2}], "formation_energy_with_fermi_level_at_valence_band_top_eV": {"+2": -6.54, "+1": -3.48, "0": 0.49}, "formation_energy_with_fermi_level_in_mid_gap_eV": -1.36, "growth_for_these_energies": {"favours_the_defect": "most", "chemical_potentials_from_elements_at_0_K_eV": {"O": -5.98}, "in_equilibrium_with": ["elemental Ba", "solid PrScO₃ from the Materials Project"]}, "opposite_growth": {"chemical_potentials_from_elements_at_0_K_eV": {"O": -1.1}, "in_equilibrium_with": ["O₂ gas at 1000 K and 1 bar"], "adds_to_formation_energy_eV": 4.88}, "unpaired_electrons": {"+2": 0, "+1": 1, "0": 0}, "capture_of_a_carrier": {"charge_before": 1, "captures": "hole", "zero_phonon_line_eV": 3.06, "relaxation_energy_eV": 0.84, "mean_phonon_energy_meV": 53, "huang_rhys_factor": 15.9, "classical_barrier_to_nonradiative_capture_eV": 1.47, "emission_peak_if_radiative_eV": 2.22, "emission_width_at_300_K_eV": 0.56}}, "ground_state": {"method": "r²SCAN", "program": "our DFT code", "energy_above_hull_meV_per_atom": 0, "magnetic_order_without_4f_moments": "none"}, "notes_on_the_results": {"notes": ["Charges from +2 to 0 were calculated, in a supercell of 192 atoms whose images lie 11.6 Å apart. There, at one mean-value k-point, away from Γ, VASP relaxed eight defect structures with PBEsol, and then, with r²SCAN, the best at each charge that the defect held. A relaxation stops, often at its first step in the second functional, once it is predicted to gain under 4 meV more in the first or 8 meV in the second, and that gain is counted. One that runs out of steps may have up to 50 meV left. The size correction (after Kumagai and Oba) uses a static permittivity of 21. Of three sites it is on the one that is lowest at a charge of +2, by 0.22 and 0.57 eV in PBEsol. Its other charges were started only there, and on another site its levels may differ. Of the five sites that O has, only three were calculated.", "At a charge of +2, its nearest Sc (at first 2.27 Å away) moves about 0.1 Å outwards, and its 3 nearest Pr (at first 2.32 to 2.50 Å away) move about 0.2 Å outwards. At a charge of +1, with one unpaired electron and 53% of the atoms' spin on three Pr, its nearest Sc (at first 2.27 Å away) moves about 0.1 Å outwards, and its 3 nearest Pr (at first 2.32 to 2.50 Å away) move about 0.1 Å outwards. At a charge of 0, its nearest Sc (at first 2.27 Å away) moves about 0.05 Å outwards, and its 3 nearest Pr (at first 2.32 to 2.50 Å away) move about 0.05 Å outwards.", "At a charge of +1 the defect can capture a hole from the valence-band top, which frees 3.06 eV. The atoms then move, by 3.0 amu^½ Å in mass-weighted distance, and give 0.84 eV to phonons, so the emission peaks at 2.22 eV. Of that relaxation, 0.20 eV is the correction for the cell's size, mostly for the ions' polarisation beyond it. The motion and its forces are only those within the cell. By the forces that set off that motion, the phonons' mean energy is 53 meV, and so the Huang–Rhys factor is 16. That makes the band 0.49 eV wide at half its height in the cold, and 0.56 eV at 300 K. The two states' parabolas cross 1.5 eV up, which is the classical barrier to capture without light. Any error in HSE06's gap passes into these energies. Stiff modes rule the phonons' mean energy, so the Huang–Rhys factor is a lower bound. The hole is taken from its band's edge, though by this method it first traps itself in this crystal, by 0.47 eV, which would lower the zero-phonon line by as much. In our tests in GaN, this method's emission peaks were 0.15 to 0.9 eV too low.", "No run was made at a negative charge, since the search stops where PBEsol shows no level of the defect's own for more electrons, so such a state isn't ruled out.", "O₂ is taken as no richer than at 1000 K and 1 bar, and all else is at 0 K. With the Fermi level less than 3.48 eV above the valence-band top its energy is below zero, so it would form until it had pushed the Fermi level back.", "HSE06 often makes so wide a gap too narrow, by a few tenths of an eV or, in the widest, by over 2 eV, so levels may lie further from one edge or both than is given, and one just inside the true gap may be missed. The edges' error also passes into the formation energies of charged states, and of those with a shallow or localised carrier."]}, "run_times": {"this_property": ["Our DFT code, r²SCAN single point (48 atoms, 16 k-points): 26 s on 4 vCPUs (AMD EPYC).", "Our DFT code, HSE06 single point with band energies (48 atoms, 16 k-points, bands at 1 k-point): 3.0 min on 32 vCPUs (Intel Xeon).", "Our DFT code, r²SCAN single point with band energies (48 atoms, 36 k-points, bands at 4 k-points): 16 s on 16 vCPUs (AMD EPYC).", "Our DFT code, r²SCAN DFPT Γ-point phonons, permittivity and Born charges with their ground state (48 atoms, 16 k-points, 16-point k-mesh for the field's response in a reduced basis): 40 min on 16 vCPUs (AMD EPYC).", "pydefect, finite-size charge corrections, 10 runs: 3 to 4 s each on 4 vCPUs (AMD EPYC), summing to 35 s.", "Its runs, timed or not, include those on the perfect crystal, and any on an element, but not those behind its hull of competing phases."]}}